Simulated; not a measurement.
{"material": "amorphous Si₅₁B₃₆Y₁₃ oxide", "nominal_atomic_percent": {"B": 13.07, "O": 63.7, "Si": 18.51, "Y": 4.72}, "how_its_cells_were_made": "The learned potential PET-MAD-S 1.6 cooled 6 melts of about 101 atoms (starting temperature 3800 to 4400 K) at 100 to 120 K/ps, with its pressure corrected to DFT's, to 45% of their starting temperature, and then to 300 K in a few ps. VASP, in r²SCAN+rVV10 without spin, then relaxed each glass's atoms and volume at 0 K. Springs kept the hot anions from pairing. So fast a quench leaves more disorder than a real glass has, and the composition may really crystallise or unmix.", "caution": "Some of these results are doubtful; see the notes after them.", "cells": 6, "density": {"method": "The volume that VASP's r²SCAN+rVV10 gave after the learned potential's quench.", "known_error": "It was 4% from the measured density (root mean square) in 45 oxide glasses and dense films.", "g_per_cm3": 2.49}, "thermal_conductivity": {"method": "Calculated by the harmonic theory of Allen and Feldman, in r²SCAN+rVV10 without spin, by our plane-wave PAW DFT code. That relaxed each cell's atoms again at its volume, to 0.003 eV/Å, and found its force constants by perturbation theory, at 500 eV and Γ. They were interpolated to 4×4×4 wavevectors, with the long-ranged forces of the Born charges. A mode's diffusivity sums its couplings to the others by the heat flux, and we gave that sum's delta function a Gaussian's standard deviation of 1.5 to 1.6 meV, which is four spacings of the lower half of the modes. The modes have Bose–Einstein statistics, and the structure is frozen at every temperature. Anharmonicity, the long free paths of sound waves, any electrons' heat and a film's interfaces are left out.", "known_error": "It usually reads low, and it failed its check on films. For about 55 bulk oxide glasses at room temperature, it gave a median 0.8 of the measured value, and 0.65 to 1.1 for eight in ten. About a quarter of those were measured as diffusivities, which we multiplied by our own heat capacities. For 19 oxide and nitride films the median was 0.8 too, but that range was 0.5 to 1.6, and it predicted the changes between one laboratory's films no better than assuming none. In–Zn and In–Ga–Zn oxides read 0.45 to 0.75, and no oxide of Hf or Zr could be checked. Other temperatures are nearly unchecked, and the cold values can be much lower still, as Si₃N₄'s was at 100 K.", "numerical_tests": "In tests on three to fourteen oxide cells each, other k-points, a higher cutoff or HSE06 moved the value at 300 K by under 2%. Twice the atoms moved Al₂O₃'s by 2%, and SiO₂'s by −1 ± 8%. VASP's force constants, with our own sum, agreed within 3% in two cells.", "cautions": ["Some of these results are doubtful; see the notes after them."], "at_300_k_w_per_m_k": 0.655, "its_standard_error_over_the_cells": 0.02, "by_cell_at_300_k_w_per_m_k": {"1": 0.689, "2": 0.605, "3": 0.608, "4": 0.624, "5": 0.679, "6": 0.725}, "thermal_diffusivity_at_300_k_mm2_per_s": 0.378, "by_temperature_w_per_m_k": {"100 K": 0.348, "150 K": 0.464, "200 K": 0.547, "250 K": 0.608, "300 K": 0.655, "400 K": 0.723, "500 K": 0.767, "600 K": 0.798}, "notes_on_the_results": {"cautions": ["In cell 2, some interpolated modes away from Γ are imaginary, and are left out."]}}, "minimum_thermal_conductivity": {"method": "Cahill and Pohl's formula, for comparison, with the speeds of sound from Voigt's averages of VASP's r²SCAN+rVV10 elastic constants. For those a learned potential proposed how the ions follow a strain.", "known_error": "For about 75 oxides and nitrides, the value at 300 K was a median 1.0 times the measured one, and 0.7 to 1.6 for eight in ten. Such cells' Young's moduli average about a fifth under the measured ones, so the speeds are probably a tenth low.", "longitudinal_and_transverse_speeds_km_per_s": [4.81, 2.85], "at_300_k_w_per_m_k": 0.91, "at_high_temperature_w_per_m_k": 1.0}, "thermodynamics": {"method": "Our harmonic sums over the same r²SCAN+rVV10 modes of our DFT code, at constant volume.", "known_error": "They weren't checked against measurements. They leave out anharmonicity, expansion, the glass transition and the configurational entropy.", "heat_capacity_j_per_g_k": {"100 K": 0.27, "150 K": 0.404, "200 K": 0.518, "250 K": 0.614, "300 K": 0.696, "400 K": 0.823, "500 K": 0.912, "600 K": 0.975}, "vibrational_entropy_at_300_k_j_per_k_and_mole_of_atoms": 15.0, "zero_point_energy_mev_per_atom": 107.0}, "vibrations": {"method": "Our sums over the same harmonic r²SCAN+rVV10 modes and Allen–Feldman diffusivities of our DFT code, with the cells pooled. A participation ratio is 1 where all atoms share a mode's energy equally.", "known_error": "They weren't checked against measurements. In four cells of various glasses, VASP's wavenumbers agreed within about 5 cm⁻¹ (root mean square). So small a cell describes the lowest band poorly, and overstates a localised mode's participation ratio.", "columns": ["per cent of the modes", "their mean diffusivity in mm²/s", "per cent of the conductivity at 300 K", "their mean participation ratio at Γ", "per cent of the infrared intensity at Γ, by the Born charges of every cell"], "by_wavenumber_per_cm": {"0 to 100": [7.8, 0.673, 23.5, 0.36, 0.2], "100 to 200": [12.6, 0.505, 27.5, 0.38, 0.8], "200 to 300": [11.1, 0.387, 17.2, 0.4, 1.7], "300 to 400": [10.6, 0.312, 11.9, 0.4, 3.3], "400 to 500": [9.7, 0.288, 8.7, 0.4, 6.4], "500 to 600": [7.1, 0.197, 3.7, 0.31, 4.4], "600 to 700": [7.1, 0.187, 2.8, 0.24, 3.9], "700 to 800": [5.6, 0.211, 2.0, 0.26, 3.5], "800 to 900": [4.1, 0.101, 0.6, 0.17, 5.0], "900 to 1000": [4.6, 0.097, 0.4, 0.14, 8.3], "1000 to 1100": [6.2, 0.165, 0.8, 0.16, 18.8], "1100 to 1200": [5.2, 0.193, 0.6, 0.14, 13.2], "1200 to 1300": [2.5, 0.168, 0.2, 0.08, 8.3], "1300 to 1400": [2.8, 0.197, 0.2, 0.08, 11.1], "1400 to 1500": [2.5, 0.237, 0.1, 0.08, 9.3], "1500 to 1600": [0.5, 0.163, 0.0, 0.03, 1.1], "1900 to 2000": [0.1, 0.022, 0.0, 0.02, 0.3], "2000 to 2100": [0.1, 0.041, 0.0, 0.02, 0.3]}}, "dielectric_response": {"method": "Perturbation theory in r²SCAN+rVV10 by our DFT code, on a shifted 2×2×2 mesh, with the ions' part from the harmonic modes at Γ. One soft mode can dominate that part in a cell, so these are medians over every cell.", "known_error": "These weren't themselves checked against measurements. In 356 oxide cells both constants were a median 2% above those of a method in VASP, whose static constant erred by about 25% against measured oxides. That one was 1.6 to 1.8 times too high for five of nine films with much La or Zr, and only 0.4 to 0.6 of the four highest measured constants, those of Nb₂O₅, SrTa₂O₆, LaLuO₃ and a bismuth borate.", "electronic_dielectric_constant": 2.33, "static_dielectric_constant": 5.15, "mean_born_charges_e": {"B": 2.25, "O": -1.66, "Si": 3.23, "Y": 3.5}}, "notes_on_the_results": {"caution": ["In these cells, as last relaxed in r²SCAN+rVV10 by our DFT code, boron has only two neighbours within 2 Å at 2 of 79 sites. The learned potential's fast quench often leaves such atoms, which a real glass needn't have. In r²SCAN+rVV10, cells with them typically have a harmonic mode at 1,800 to 2,100 cm⁻¹, which cells without them lack."]}, "run_times": ["r²SCAN+rVV10 relaxation, perturbation theory with a field and Allen–Feldman sums in our DFT code, 6 runs (99 to 102 atoms): 385 to 563 s each on 16 vCPUs (AMD EPYC)."]}